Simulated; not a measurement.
{"material": "amorphous Hf₀.₇Ti₀.₃O₂ on 4H-SiC", "family": "amorphous insulators on GaN and silicon carbide", "design": {"channel": "4H-SiC", "host": "Hf", "guest": "Ti", "share": 0.3, "nitrogen": 0}, "what": "one cell of amorphous Hf₀.₇Ti₀.₃O₂", "formula": "Hf23Ti10O66", "method": "Quenched from the melt with the learned potential PET-MAD, which also gave the vibrations, and relaxed with its cell in r²SCAN (our DFT code). The gap with vibrations is from one snapshot, so its difference from the gap at rest is noisy. A gap is at Γ. It passes over one filled level for every 20 anions, and up to as many empty ones that are spread over fewer than ten atoms. The optical permittivity is from r²SCAN in VASP.", "check_against_measurements": {"summary": "Barriers for holes were compared with 18 photoemission values from three groups, mostly of simple oxides on GaN. A change of insulator within one group's values was 0.63 eV off, against 1.03 eV for predicting no change, but among the metal oxides alone it was hardly better than predicting no change. Barriers for electrons failed the same check (1.6 eV off, no better than no change), and oxynitrides, the interface's own dipole and the other properties are unchecked.", "properties": {"barrier for holes": {"bar": "missed, with an error in a change of 0.63 eV, where 0.5 was allowed and predicting no change gives 1.03", "least_change_taken_as_resolved": "0.65 eV"}}, "failed": {"barrier for electrons": "an error in a change of 1.63 eV, against a bar of 0.50 and 1.60 for predicting no change"}}, "caveats": ["The hybrid's gaps of these glasses can miss those of real films by about 2 eV either way. Silica's is 9.9 eV against a measured 8.9 (Afanas'ev and Stesmans, 2000), and MgO's barriers on GaN are 2.3 eV for holes and 0.1 for electrons, against a measured 1.2 and 2.8 (Supardan and colleagues, 2019)."], "caution": "Some of these results are doubtful; see the notes after them.", "quench_ps": 14.7, "partly_crystallised": false, "density_g_cm3": 7.228, "optical_permittivity_zz": 4.22, "gap_ev": {"r2scan": 3.623, "hse06": 4.876, "dielectric_dependent_pbe0": 5.52, "dielectric_dependent_pbe0_with_vibrations": 5.37}, "cations": {"Hf": {"anions_around": 6.304, "median_bond_angstrom": 2.104}, "Ti": {"anions_around": 5.4, "median_bond_angstrom": 1.931}}, "largest_force_left_ev_angstrom": 0.045, "structure_from_learned_potential": {"lattice_angstrom": [[10.91, 0.0, 0.0], [0.0, 10.91, 0.0], [0.0, 0.0, 10.91]], "sites_fractional": [["O", 0.7929, 0.2195, 0.4823], ["Hf", 0.7698, 0.2656, 0.2923], ["Hf", 0.9682, 0.1067, 0.4999], ["Hf", 0.961, 0.4832, 0.4851], ["O", 0.5656, 0.2614, 0.6309], ["O", 0.8991, 0.9873, 0.0706], ["O", 0.3622, 0.47, 0.3536], ["Hf", 0.2391, 0.3856, 0.4746], ["Hf", 0.5026, 0.7787, 0.1006], ["Ti", 0.7808, 0.4845, 0.7219], ["O", 0.849, 0.5963, 0.8456], ["O", 0.7618, 0.715, 0.3641], ["Hf", 0.2727, 0.4153, 0.9673], ["Ti", 0.0267, 0.4077, 0.1984], ["O", 0.1576, 0.5303, 0.5592], ["O", 0.3239, 0.698, 0.6693], ["O", 0.0606, 0.7701, 0.689], ["O", 0.0523, 0.7992, 0.9429], ["Hf", 0.8079, 0.6007, 0.0338], ["O", 0.1646, 0.4823, 0.1095], ["Ti", 0.6769, 0.891, 0.6884], ["Hf", 0.9237, 0.7681, 0.803], ["O", 0.4536, 0.1726, 0.1863], ["O", 0.6067, 0.9404, 0.0999], ["O", 0.5266, 0.809, 0.7048], ["O", 0.6823, 0.0597, 0.6317], ["O", 0.7048, 0.4468, 0.9817], ["O", 0.8584, 0.2266, 0.1313], ["O", 0.2744, 0.8951, 0.5539], ["Hf", 0.0647, 0.3057, 0.7136], ["O", 0.3893, 0.3901, 0.1324], ["O", 0.1139, 0.4805, 0.3349], ["Ti", 0.3714, 0.8954, 0.698], ["O", 0.9101, 0.124, 0.3192], ["O", 0.5353, 0.6149, 0.4658], ["O", 0.2266, 0.7293, 0.367], ["O", 0.1267, 0.0517, 0.4239], ["Hf", 0.2596, 0.1714, 0.1707], ["O", 0.2557, 0.2396, 0.0088], ["O", 0.487, 0.2217, 0.8555], ["O", 0.464, 0.7342, 0.9273], ["O", 0.9815, 0.6715, 0.4796], ["Ti", 0.8522, 0.7835, 0.495], ["O", 0.4466, 0.4693, 0.9102], ["O", 0.4085, 0.6204, 0.1481], ["O", 0.9082, 0.9353, 0.5086], ["Hf", 0.8412, 0.3116, 0.964], ["O", 0.6397, 0.6409, 0.1047], ["O", 0.0523, 0.319, 0.5065], ["Hf", 0.5671, 0.4582, 0.5441], ["O", 0.618, 0.3657, 0.1966], ["O", 0.9186, 0.6696, 0.1638], ["Ti", 0.6332, 0.1583, 0.5002], ["O", 0.922, 0.4519, 0.0707], ["O", 0.8198, 0.7854, 0.9891], ["O", 0.3271, 0.008, 0.2997], ["O", 0.0866, 0.2514, 0.1978], ["O", 0.2595, 0.6039, 0.8932], ["O", 0.6673, 0.1107, 0.3173], ["Hf", 0.1735, 0.7149, 0.5604], ["O", 0.2359, 0.3473, 0.7922], ["O", 0.1529, 0.7375, 0.1382], ["O", 0.9979, 0.3043, 0.8816], ["O", 0.5152, 0.8283, 0.2894], ["O", 0.5991, 0.5345, 0.717], ["Hf", 0.5197, 0.0201, 0.2651], ["Hf", 0.1969, 0.8825, 0.254], ["Hf", 0.6406, 0.1666, 0.7871], ["Ti", 0.9821, 0.0884, 0.1778], ["O", 0.7955, 0.746, 0.6552], ["Hf", 0.2375, 0.7705, 0.9624], ["O", 0.0027, 0.1444, 0.6741], ["O", 0.489, 0.0715, 0.4478], ["Hf", 0.3833, 0.2578, 0.7118], ["O", 0.8208, 0.9201, 0.7981], ["Hf", 0.2988, 0.071, 0.4862], ["O", 0.6645, 0.864, 0.5121], ["Hf", 0.5443, 0.4817, 0.0698], ["O", 0.0106, 0.898, 0.2492], ["O", 0.1474, 0.0323, 0.1352], ["Hf", 0.2546, 0.5849, 0.2452], ["O", 0.7629, 0.4807, 0.5495], ["O", 0.9496, 0.4533, 0.6749], ["O", 0.8905, 0.4093, 0.3207], ["O", 0.609, 0.9844, 0.8352], ["O", 0.7584, 0.3301, 0.7806], ["O", 0.2452, 0.2268, 0.5833], ["Ti", 0.6088, 0.7494, 0.4071], ["O", 0.5787, 0.3213, 0.4107], ["O", 0.3367, 0.863, 0.104], ["O", 0.3058, 0.2471, 0.3501], ["Hf", 0.7412, 0.9635, 0.9698], ["Ti", 0.4577, 0.3268, 0.2772], ["Hf", 0.4397, 0.6221, 0.7889], ["O", 0.2827, 0.8916, 0.8328], ["O", 0.39, 0.4172, 0.6004], ["O", 0.7529, 0.1472, 0.9352], ["O", 0.3875, 0.0666, 0.6699], ["Ti", 0.9737, 0.8096, 0.106]]}, "structure_after_r2scan": {"lattice_angstrom": [[10.759, 0.228, 0.143], [0.228, 10.787, -0.097], [0.143, -0.097, 11.172]], "sites_fractional": [["O", 0.7942, 0.2176, 0.4848], ["Hf", 0.7669, 0.2705, 0.2954], ["Hf", 0.9683, 0.1075, 0.4939], ["Hf", 0.9567, 0.484, 0.4831], ["O", 0.5711, 0.2616, 0.6276], ["O", 0.8977, 0.9895, 0.0659], ["O", 0.3608, 0.4715, 0.3496], ["Hf", 0.2383, 0.3826, 0.4681], ["Hf", 0.5034, 0.7818, 0.1054], ["Ti", 0.78, 0.4843, 0.7231], ["O", 0.8464, 0.5954, 0.8449], ["O", 0.7677, 0.7062, 0.3735], ["Hf", 0.2758, 0.4128, 0.9653], ["Ti", 0.0248, 0.4153, 0.1973], ["O", 0.1557, 0.5274, 0.5577], ["O", 0.325, 0.6927, 0.6721], ["O", 0.0632, 0.7715, 0.6907], ["O", 0.0517, 0.797, 0.9464], ["Hf", 0.8083, 0.6022, 0.0323], ["O", 0.1636, 0.4867, 0.1078], ["Ti", 0.6741, 0.8902, 0.6968], ["Hf", 0.9266, 0.766, 0.8066], ["O", 0.4606, 0.1708, 0.187], ["O", 0.6039, 0.9436, 0.1001], ["O", 0.5235, 0.8056, 0.7166], ["O", 0.6844, 0.0547, 0.6331], ["O", 0.7057, 0.4486, 0.9798], ["O", 0.8503, 0.2265, 0.1303], ["O", 0.2775, 0.8889, 0.5559], ["Hf", 0.0669, 0.3038, 0.708], ["O", 0.3894, 0.3901, 0.1317], ["O", 0.1103, 0.4854, 0.3327], ["Ti", 0.3659, 0.8908, 0.7017], ["O", 0.9208, 0.1395, 0.3172], ["O", 0.5338, 0.6105, 0.4629], ["O", 0.2205, 0.7323, 0.3679], ["O", 0.1299, 0.0315, 0.4176], ["Hf", 0.2642, 0.1715, 0.1671], ["O", 0.262, 0.2378, 0.0092], ["O", 0.4829, 0.2263, 0.8437], ["O", 0.4704, 0.7301, 0.9367], ["O", 0.9822, 0.6733, 0.4862], ["Ti", 0.8477, 0.7854, 0.5003], ["O", 0.4497, 0.469, 0.9152], ["O", 0.4067, 0.6239, 0.1504], ["O", 0.8985, 0.9402, 0.5022], ["Hf", 0.842, 0.3086, 0.964], ["O", 0.6419, 0.6399, 0.1125], ["O", 0.0513, 0.317, 0.498], ["Hf", 0.568, 0.4551, 0.5431], ["O", 0.6175, 0.3706, 0.1973], ["O", 0.9169, 0.6706, 0.1606], ["Ti", 0.6385, 0.1519, 0.5006], ["O", 0.9223, 0.4485, 0.0683], ["O", 0.8164, 0.7866, 0.9892], ["O", 0.3331, 0.0049, 0.302], ["O", 0.0861, 0.258, 0.191], ["O", 0.2613, 0.6084, 0.8975], ["O", 0.6781, 0.1044, 0.3217], ["Hf", 0.1769, 0.712, 0.5616], ["O", 0.237, 0.347, 0.7915], ["O", 0.1506, 0.7435, 0.1436], ["O", 0.9978, 0.2974, 0.8726], ["O", 0.5268, 0.8284, 0.2897], ["O", 0.5941, 0.5305, 0.7145], ["Hf", 0.5286, 0.0207, 0.2684], ["Hf", 0.1899, 0.891, 0.2635], ["Hf", 0.6446, 0.1706, 0.7838], ["Ti", 0.9788, 0.0916, 0.1727], ["O", 0.7977, 0.749, 0.6614], ["Hf", 0.239, 0.7756, 0.9714], ["O", 0.0055, 0.1436, 0.6625], ["O", 0.4901, 0.0746, 0.449], ["Hf", 0.3828, 0.2551, 0.7008], ["O", 0.8234, 0.9221, 0.8024], ["Hf", 0.3009, 0.0605, 0.4861], ["O", 0.6555, 0.8547, 0.5215], ["Hf", 0.5426, 0.4854, 0.0714], ["O", 0.9998, 0.9087, 0.2448], ["O", 0.1487, 0.0347, 0.138], ["Hf", 0.2487, 0.5881, 0.2434], ["O", 0.7638, 0.4796, 0.5514], ["O", 0.9504, 0.4535, 0.6715], ["O", 0.8859, 0.4127, 0.321], ["O", 0.6083, 0.9885, 0.8369], ["O", 0.7606, 0.33, 0.7802], ["O", 0.2431, 0.2233, 0.5781], ["Ti", 0.6091, 0.7448, 0.4098], ["O", 0.5852, 0.3196, 0.4063], ["O", 0.3346, 0.8665, 0.11], ["O", 0.301, 0.2487, 0.3409], ["Hf", 0.7387, 0.9679, 0.9705], ["Ti", 0.4575, 0.331, 0.2733], ["Hf", 0.4398, 0.6237, 0.7963], ["O", 0.2804, 0.8897, 0.8387], ["O", 0.3882, 0.4092, 0.5878], ["O", 0.7474, 0.1517, 0.9345], ["O", 0.3862, 0.0598, 0.6679], ["Ti", 0.9714, 0.812, 0.1067]]}, "notes_on_the_results": {"known_limit": "Against 12 measured cases on GaN and SiC, ten of this method's conduction edges were within about 0.8 eV, as often high as low. MgO's was about 3 eV too low, and that of an oxide of Al and Ti 1.5 eV too high. So a change in the barrier for electrons between insulators was no better than predicting none. "}, "run_times": ["r²SCAN and HSE06 on the channel's crystal in our DFT code (8 atoms): 8 s on 16 vCPUs (Intel Xeon).", "melt, quench and vibrations of the glass with PET-MAD, 6 runs (99 atoms): 1,071 to 1,687 s each on 4 vCPUs (AMD EPYC, Intel Xeon).", "r²SCAN relaxation of the glass in our DFT code, 6 runs (99 atoms): 210 to 593 s each on 16 vCPUs (AMD EPYC).", "levels of the glass in our DFT code, once with HSE06 and twice with dielectric-dependent PBE0, 6 runs (99 atoms): 359 to 707 s each on 16 vCPUs (AMD EPYC, Intel Xeon).", "melt and quench of the insulator on the channel with PET-MAD, 10 runs (270 atoms): 765 to 1,961 s each on 16 vCPUs (AMD EPYC, Intel Xeon).", "r²SCAN relaxation of the stack in our DFT code, 10 runs (366 atoms): 201 to 482 s each on 16 vCPUs (AMD EPYC)."]}